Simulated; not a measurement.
{"formula": "MgCoGa", "space_group": "Pmmm", "property": "electric field gradients and quadrupole couplings", "method": {"name": "r²SCAN", "program": "dft", "known_error": "In our tests on 74 crystals, none a known magnet or with a U, 83 quadrupole couplings lay typically 10% from the measured ones, but small ones can be far off, and in four salts with nearly degenerate d orbitals Fe's Mössbauer splittings were mostly 1.6 to 3 times too large."}, "notes": ["The gradients are for atoms at rest. Vzz is the tensor's principal value of largest size. A coupling is the size of eQVzz/h, for the isotope's tabulated quadrupole moment Q (Stone, IAEA, INDC(NDS)-0833, 2021).", "The gradients are those of the magnetic state, whose order, uneven filling of the orbitals or slight distortion can give a site a gradient or an asymmetry that the structure's symmetry forbids. Where it makes a site's atoms differ, the largest is given. An NQR line leaves out the hyperfine field of that order, which would split it.", "The remaining notes are on the crystal's structure and ground state.", "r²SCAN puts the magnetic metals Cr, Fe and Co too low in energy beside many of their compounds, so one that has been made can seem unstable, most of all where that element is among its competing phases.", "r²SCAN can give a metal moments that are too large, or that the real one lacks, and can choose the wrong order."], "caution": "Some of these results are doubtful; see the notes after them.", "values": {"sites": {"Mg": {"Vzz_1e21_V_per_m2": 3.12, "asymmetry": 0.75, "isotope": "25Mg", "quadrupole_coupling_size_MHz": 15.0, "highest_NQR_line_MHz": 4.14}, "Co": {"Vzz_1e21_V_per_m2": 2.17, "asymmetry": 0.09, "isotope": "59Co", "quadrupole_coupling_size_MHz": 22.0, "highest_NQR_line_MHz": 4.72}, "Ga": {"Vzz_1e21_V_per_m2": -12.7, "asymmetry": 0.97, "isotope": "69Ga", "quadrupole_coupling_size_MHz": 52.5, "highest_NQR_line_MHz": 30.1}}}, "structure": {"cell": {"a": 2.776, "b": 3.92, "c": 4.528}, "sites": [["Mg", "1a", 0, 0, 0], ["Co", "1d", 0.5, 0, 0.5], ["Ga", "1g", 0, 0.5, 0.5]], "relaxed_in": "r²SCAN", "starting_structure": "a calculated one from the Alexandria database"}, "ground_state": {"method": "r²SCAN", "program": "dft", "energy_above_hull_meV_per_atom": 92, "magnetic_order": "antiferromagnetic"}, "notes_on_the_results": {"notes": ["By Löwdin's projections, Ga's p orbital along the axis of Vzz holds 1.05 electrons, and the two across it 0.84 each on average. These counts move charge from anions to cations, so they compare only between sites with like neighbours, and to about 0.03 electron. In our tests such counts followed large changes of a gradient, but not always those of about 10%.", "At Mg and Co, a coarser mesh of k-points may change the gradient by up to a quarter, or by 0.04 × 10²¹ V/m² where it is small.", "Where the asymmetry is near 1, Vzz's sign and axis say little.", "The remaining notes are on the crystal's structure and ground state.", "The crystal lies 92 meV per atom above another structure of this formula, one from OQMD in space group Imma."]}, "run_times": {"this_property": ["r²SCAN single point with electric field gradients, 2 runs (6 atoms, spin-polarised): 13 s (13×13×13 k-mesh) and 40 s (17×17×17 k-mesh) on 16 vCPUs.", "r²SCAN single point (6 atoms, 10×10×10 k-mesh, spin-polarised): 21 s on 16 vCPUs (Intel Xeon).", "Together these used 20 vCPU-minutes."]}}